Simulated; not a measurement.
{"formula": "TiV2Ru3", "space_group": "P4/mmm", "property": "magnetic moments under pressure", "method": {"name": "r²SCAN, from cells of slightly less and more volume with the shape and atoms relaxed, at 0 K", "program": "dft", "known_error": "In our tests of r²SCAN on three strongly magnetic metals, the net moment's fall with pressure was within 12% of the measured one in two of them, but three times too small in YFe₂, and in 29 crystals whose d ln m/d ln V was 1 or more, another meta-GGA found no magnetic order in half, and typically differed by a factor of two in the rest."}, "notes": ["The remaining notes are on the crystal's structure and ground state.", "r²SCAN can give a metal moments that are too large, or that the real one lacks, and can choose the wrong order."], "caution": "Some of these results are doubtful; see the notes after them.", "structure": {"cell": {"a": 3.013, "c": 9.076}, "sites": [["Ti", "1a", 0, 0, 0], ["V", "2g", 0, 0, 0.3351], ["Ru", "1d", 0.5, 0.5, 0.5], ["Ru", "2h", 0.5, 0.5, 0.1702]], "relaxed_in": "r²SCAN", "starting_structure": "a calculated one from the Alexandria database"}, "values": {"log_moment_slope_with_log_volume": 4.54, "hydrostatic_bulk_modulus_GPa": 244}, "ground_state": {"method": "r²SCAN", "program": "dft", "energy_above_hull_meV_per_atom": 34, "magnetic_order": "ferromagnetic"}, "notes_on_the_results": {"notes": ["With 2% less and more volume (steps of 0.02 in ln V), and the shape and atoms relaxed, in the same magnetic order, the pressure changes by +5.11 and −4.64 GPa, which is a bulk modulus of 244 GPa. Each 1% of volume changes a by 0.34% and c by 0.33%.", "The integral of the spin density's size, which is 0.36 μB per atom, changes by −8.44% when squeezed and by +9.73% when stretched, so d ln m/d ln V is 4.54. The net moment changes by −0.071 and +0.078 μB per formula unit.", "Its elastic constants didn't settle whether the structure is mechanically stable, and these results are for it with its symmetry kept."]}, "run_times": {"this_property": ["r²SCAN relaxation in a fixed cell, 5 runs (6 atoms, 1,024 k-points, spin-polarised): from 12 s to 16 s (both of those: 3 steps) on 16 vCPUs (AMD EPYC), summing to 73 s."]}}